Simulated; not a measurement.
{"formula": "PtAu2Sn6", "space_group": "P-31m", "property": "optical response and colour of a metal", "method": {"name": "r²SCAN", "program": "dft", "known_error": "In our tests on 21 metals, its reflectance near 633 nm missed the measured one by 4 percentage points in the median, but by 19 to 28 in copper, TiN and AuAl₂, and in an earlier test by 38 in VN."}, "notes": ["The spectrum is that of independent particles, without local fields or spin–orbit coupling. The free electrons' damping isn't calculated, but taken as 0.1 eV. The transitions between bands are smeared by 0.1 eV, and their lifetimes, which would smooth peaks and dips, are left out.", "A reflectance is a flat surface's at normal incidence, and the colour is that of its mirror reflection in daylight. They and ε are means over polarisations. The film is free-standing and has that mean ε, and the sunlight is AM1.5G. The sphere is far smaller than the wavelength, and a value for a range is a mean over photon energy. The dip is the lowest clear local minimum from 390 to 750 nm, and its place is only rough.", "r²SCAN puts the filled d bands of Au too high, so any transitions from them begin too low, in a true metal by some tenths of an eV.", "The lowest plasmon is taken as the first energy at which ε₁ rises through zero with an ε₂ under 2, or under 5 if that zero is sharp. The strongest peak of energy loss can lie far higher. Over 8 eV ε₁ often grazes zero, so the plasmon can be many eV wide, and another zero could have counted. Its energy hasn't been tested against measurement.", "The remaining notes are on the crystal's structure and ground state.", "r²SCAN puts grey tin, the reference for Sn, about 0.1 eV per atom too far below white tin, the metal (against the real difference in Mehl et al., arXiv:2010.07168). So a metal's formation energy can be about 0.1 eV too high for each Sn atom, as our fit to measured intermetallics also finds, with a wide scatter. That changes its energy above the hull only where elemental Sn is a competing phase."], "values": {"unscreened_plasma_energy_of_free_electrons_eV": 5.21, "least_unscreened_plasma_energy_over_polarisations_eV": 5.13, "polarisation_of_plasmon_and_onset": "none, as they are those of the mean ε", "lowest_plasmon_eV": 12.52, "interband_onset_eV": null, "reflectance_percent": {"450 nm": 70, "550 nm": 70, "633 nm": 68, "650 nm": 68}, "permittivity_at_633_nm": {"ε1": -12, "ε2": 28}, "dip_in_reflectance": {"wavelength_nm": 660, "reflectance_percent": 68}, "interband_ε2": {"0.5 eV": 104, "0.75 eV": 76, "1 eV": 56, "1.25 eV": 42, "1.5 eV": 34, "2 eV": 27, "3 eV": 11, "5 eV": 4.6}, "plasmonic_quality_−ε1/ε2_at_633_nm": 0.45, "colour_CIELAB": {"L*": 87, "a*": -1, "b*": 0, "C*": 1}, "sunlight_absorbed_by_an_opaque_piece_percent": 28, "daylight_through_a_10_nm_film_percent": 16, "width_of_hyperbolic_range_eV": 0.0, "absorption_of_a_small_sphere_in_water_um2_per_um3": {"400 to 700 nm": 12, "700 to 1350 nm": 3.3}, "mean_interband_ε2_from_800_to_2500_nm": 59}, "structure": {"cell": {"a": 6.92, "c": 5.477}, "sites": [["Pt", "1a", 0, 0, 0], ["Au", "2d", "1/3", "2/3", 0.5], ["Sn", "6k", 0.3526, 0, 0.2082]], "relaxed_in": "r²SCAN", "starting_structure": "a calculated one from the Alexandria database"}, "ground_state": {"method": "r²SCAN", "program": "dft", "energy_above_hull_meV_per_atom": 56, "magnetic_order": "none"}, "notes_on_the_results": {"notes": ["The free electrons' plasma energy is 5.21 eV (5.3 across c and 5.1 along c). With the transitions between bands, the lowest plasmon lies at 12.52 eV, where the mean ε₁ rises through zero and ε₂, with the free electrons' part, is 1.0.", "The mean ε₂ of the transitions between bands is already over 1 at 0.3 eV, the lowest energy that is looked at, so no onset is given. A clear window, in which it stays under 1 just above the plasmon, is looked for only where the plasmon lies under 5 eV.", "At 633 nm, depending on the polarisation, it reflects 71% across c and 62% along c, a contrast of 9 points.", "The absorption of a small sphere of it in water has no strong, clear peak between 0.5 and 5 eV, but rises to 115 μm² per μm³ by 5 eV. The sphere's plasmon needs ε₁ near −3.5 and a small ε₂."]}, "run_times": {"this_property": ["r²SCAN single point with independent-particle optics (9 atoms, 324 k-points, 140 bands, k·p interpolation between the k-points): 1.7 min on 4 vCPUs (AMD EPYC)."]}}